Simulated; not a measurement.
{"formula": "Y3ZnGa12", "space_group": "P4/mmm", "property": "Bader charges", "method": {"name": "r²SCAN, with Bader's analysis of the density", "program": "our DFT code", "known_error": "In our tests on over 100 crystals, our DFT code's and VASP's mean charges of an element differed by 0.01 e in the median, and by about 0.3 e at most, in perchlorates, where our DFT code's match a calculation with all the electrons."}, "notes": ["Sites are numbered by element in the order of the structure's list, and are given only where an element's atoms differ by 0.05 e or more.", "A Bader charge is not an oxidation state: in a salt it's usually smaller, and in an alloy it also counts how the atoms share the space.", "Our own script averages the atoms' charges, and gives any maximum of the density on a bond between two like atoms of a non-metal or metalloid to those atoms.", "Electrons between the atoms, as in an electride, count as an atom's unless the density has a maximum there."], "structure": {"cell": {"a": 4.215, "c": 16.796}, "sites": [["Y", "1a", 0, 0, 0], ["Y", "2g", 0, 0, 0.2595], ["Zn", "1b", 0, 0, 0.5], ["Ga", "1c", 0.5, 0.5, 0], ["Ga", "1d", 0.5, 0.5, 0.5], ["Ga", "2h", 0.5, 0.5, 0.2407], ["Ga", "4i", 0, 0.5, 0.1286], ["Ga", "4i", 0, 0.5, 0.3914]], "relaxed_in": "r²SCAN", "starting_structure": "a calculated one from the Alexandria database"}, "values": {"mean_charges_e": {"Y": 1.5, "Zn": 0.1, "Ga": -0.38}, "charges_of_unlike_sites_e": {"Ga1": -0.45, "Ga2": -0.19, "Ga3": -0.55, "Ga4": -0.49, "Ga5": -0.23}, "mean_basin_volumes_Å3": {"Y": 15.4, "Zn": 14.8, "Ga": 19.8}}, "ground_state": {"method": "r²SCAN", "program": "our DFT code", "energy_above_hull_meV_per_atom": 95, "magnetic_order": "none"}, "run_times": {"this_property": ["Our DFT code, r²SCAN single point with Bader charges (16 atoms, 288 k-points): 42 s on 4 vCPUs (AMD EPYC)."]}}